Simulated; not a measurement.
{"formula": "PuIBrF", "space_group": "R3m", "property": "magnetic ground state among collinear orders", "method": {"name": "r²SCAN+rVV10", "program": "dft", "known_error": "On compounds of Ce, Yb and the actinides in our tests, it told rightly whether a magnet has a net moment or is an antiferromagnet in 29 of 41, and gave moments to 30 of 43 that have no magnetic order."}, "notes": ["The moments are spins alone, and a site's is that within a sphere whose radius is about 0.4 of its atom's shortest bond.", "The values with spin–orbit coupling rest on a further run, with no atom moved and the spins started along c. All the others leave it out. A small change in an actinide's spin doesn't show that the coupling matters little.", "A partly filled 5f shell has several states in r²SCAN, and a calculation can end in one that is up to 0.1 eV per atom above the lowest, with another gap and another ranking of the magnetic orders.", "The moments on plutonium are the spins alone, without the orbital moment, which opposes the spin and is usually as large or larger. The real moments on plutonium, and their order, may be quite different, or they may vanish. With five 5f electrons plutonium's real moment is about 1 μB at most, and with six it is zero, so a larger spin here doesn't mean a larger real moment.", "r²SCAN puts the filled 5f levels of plutonium too high and the empty ones too low, so the real gap may be much wider than r²SCAN's, as it was by 1.5 to 2 eV in our tests of three dioxides."], "caution": "Some of these results are doubtful; see the notes after them.", "structure": {"cell": {"a": 4.16, "c": 22.136}, "sites": [["Pu", "3a", 0, 0, 0], ["I", "3a", 0, 0, 0.2335], ["Br", "3a", 0, 0, 0.4192], ["F", "3a", 0, 0, 0.6663]], "relaxed_in": "r²SCAN+rVV10", "starting_structure": "a calculated one from the Alexandria database"}, "values": {"magnetic_order": "ferromagnetic", "kind_of_order_is_decided_in_this_method": false, "net_moment_μB_per_formula_unit": 5.0, "magnetisation_T": 0.53, "site_moments_μB": {"Pu": 4.48, "I": -0.04}, "with_spin_orbit": {"sizes_of_spin_moments_μB": {"Pu": 4.31}, "net_spin_moment_μB_per_formula_unit": 4.84}, "without_it_on_the_same_k_points": {"sizes_of_spin_moments_μB": {"Pu": 4.48}, "net_spin_moment_μB_per_formula_unit": 5.0}, "list_of_orders_from_another_structure_or_filling": [{"order": "spins opposed in 2/3 of the Pu–Pu pairs at 4.14 Å, 1/3 at 7.17 Å and 1/3 at 7.78 Å", "energy_meV_per_magnetic_atom": -108}, {"order": "spins opposed in 2/3 of the Pu–Pu pairs at 4.14 Å, 2/3 at 7.17 Å and 2/3 at 7.78 Å", "energy_meV_per_magnetic_atom": -87}, {"order": "spins opposed in 2/3 of the Pu–Pu pairs at 4.14 Å, 2/3 at 7.17 Å and 1/3 at 7.78 Å", "energy_meV_per_magnetic_atom": -87}, {"order": "parallel spins", "energy_meV_per_magnetic_atom": 0}]}, "ground_state": {"method": "r²SCAN+rVV10", "program": "dft", "energy_above_hull_meV_per_atom": 0}, "notes_on_the_results": {"notes": ["By their coarse meshes of k-points, the list's energies can be several meV off.", "The magnetic order is undecided, since an order that lay near or below parallel spins in rougher runs has no final run on this structure. The values are for the lowest that has one.", "This is the lowest state found from 13 collinear starts. The list's distances and energies, per Pu, are from rougher runs with fewer k-points, on the structure to which parallel spins first relaxed. With the two compared states relaxed and with the full k-points, the best other state (spins opposed in 2/3 of the pairs at 4.14 Å, 2/3 at 7.17 Å and 2/3 at 7.78 Å) lies 4.5 meV per Pu higher. The list leaves out further states, from +0.7 up. In the list, the state at 0 is a metal.", "Parallel spins gain 119 meV per Pu on leaving the crystal's symmetry, under which the electrons share a degenerate level's orbitals equally. That comes from filling some of those orbitals rather than others, together with the distortion, and mostly from the filling if the atoms hardly move.", "Spin–orbit coupling, which the search of orders leaves out, splits an f shell's levels by itself, so the real crystal may gain nothing by distorting.", "A distortion to a lower symmetry strains the crystal by up to 0.4% and shifts atoms by up to 0.02 Å, which is averaged out in the structure that is given. Before that averaging, Pu has 3 F (1 at 2.39 and 2 at 2.41 Å).", "Another order, which lay 0.7 meV per Pu above parallel spins in the rougher runs, has no final run on this state's structure. So their lead may be smaller.", "The list is from before parallel spins gained 119 meV per Pu, so its differences hold much of that gain, and aren't couplings of the spins."]}}